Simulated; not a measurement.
{"material": "amorphous SiO₂/largely crystalline HfO₂ with an oxide layer of Ba", "family": "dipole layers between amorphous silica and largely crystalline hafnia", "design": {"dopant": "Ba", "codopant": null, "share": 50}, "added_cations_1e14_per_cm2": {"Ba": 7.26}, "method": "Learned potentials made this structure. NEP89 quenched the two films, and PET-MAD relaxed them, and then, with every mass set to 25 u, melted the middle of the stack at 5000 K, held it at 3200 K for 4.5 ps, cooled it to 1400 K in 9 ps and then to 100 K, and relaxed it. r²SCAN at 500 eV (PAW, Γ point, dipole correction) then relaxed it for up to 12 steps, towards 0.12 eV/Å. Atoms tagged 0 stayed where the potentials put them, and those tagged 2 moved as one body. The undoped stacks' and crystalline oxides' values were calculated beforehand in the DFT code, with the same PAW files. A threshold shift is the vacuum step of a blank, which is the same stack with a layer of HfO₂, less this stack's.", "check_against_measurements": "This method missed its check: for six elements, differences between mean shifts were 0.32 V off, where 0.25 was allowed and predicting no change gives 0.44. That supports a large change's direction, and not its size. The other quantities are unchecked. No measured shift was compared for Ba.", "limits": "There is no silicon channel, gate metal or fixed charge, and the layer was put at the interface by hand. The potentials have no explicit long-range electrostatics. PET-MAD's energies favour large dipoles more than r²SCAN's do, so it probably exaggerates differences between layers. The slab's free faces can set its gap. The melt's height is fixed by an assumed volume for each oxide, which the added thickness mostly repeats.", "note": "This is one small glass. Its step scatters from glass to glass by 0.6 to 1.2 V, depending on the layer, so only the mean of many is a prediction. A state's shares are as the DFT code divides it among the atoms, and another division would give other shares.", "zero_of_the_shifts": "The blank only adds HfO₂ to HfO₂, which should shift nothing, yet its vacuum step lies 0.26 ± 0.05 V from that of the stack with no layer, for an unknown cause. So the zero of these shifts is unsure by about that much, and those from the blank were mostly more negative than the measured ones.", "threshold_shift_of_all_cells_V": {"mean": -1.329, "standard_error": 0.079, "cells": 126, "mean_from_the_stack_with_no_layer": -1.066}, "r2SCAN": {"vacuum_step_hafnia_less_silica_eV": -0.806, "slab_gap_eV": 3.673, "highest_filled_state_shares": {"O": 0.94, "Si": 0.01, "Hf": 0.01, "Ba": 0.04}, "lowest_empty_state_shares": {"O": 0.45, "Si": 0.0, "Hf": 0.51, "Ba": 0.04}, "threshold_shift_V": -0.59, "largest_force_left_eV_per_angstrom": 0.074, "dopants": {"Ba": {"effective_coordination_number": 5.79, "oxygen_bond_angstrom": 2.752, "share_of_its_oxygens_on_Si": 0.56, "share_of_its_oxygens_on_Hf": 0.65}}, "Si_O_Si_bridges": 42, "oxygens_on_one_Si": 13, "O_O_bonds": 0}, "structure_from_the_learned_potentials": {"cell_angstrom": [10.5, 10.5, 30.0], "elements": "O O Si O Si O O O O O Si Si O O O O O O O Si O O Si O O O O O Si O O O O Si O Si O Si O O Si O O O Si O O O Si O Si Si Si Si Si O O O O O O O O O Si Si Si Si O Si O Si O O O Hf O O O O O O O Hf Hf O O O O O Hf Hf O O O O O O Hf Hf O O Hf O Hf O O Hf Hf O Hf Hf O O Hf O Hf O O Hf O O O O O O Hf O Hf O O Hf O O O Hf O Hf Hf O O Hf Hf O Ba O Ba O Ba O Ba O O Ba Ba O O Ba Ba O", "tags": "1110110010000111110001001100101010111010100110110100000000110000011111112122121211122221112122111121111112211221122212222121222211221112112221121111111111111111", "positions_angstrom": [[2.033, 3.649, 11.918], [0.177, 3.847, 9.933], [1.214, 0.666, 9.421], [2.556, 7.418, 8.908], [0.91, 2.836, 11.046], [10.243, 10.006, 16.182], [2.048, 0.667, 8.081], [3.734, 3.728, 6.147], [1.365, 9.669, 9.979], [0.396, 8.59, 7.863], [4.088, 7.032, 8.557], [5.14, 9.681, 7.028], [4.251, 5.845, 7.47], [8.373, 0.783, 13.213], [4.558, 7.978, 12.397], [10.414, 2.246, 12.149], [0.268, 7.439, 10.283], [9.791, 7.986, 12.84], [7.866, 5.01, 7.758], [4.957, 4.532, 6.832], [5.914, 10.472, 8.23], [8.341, 10.423, 9.228], [1.022, 4.642, 8.721], [4.654, 8.32, 7.767], [8.218, 1.898, 11.024], [6.446, 9.222, 10.517], [7.579, 8.41, 8.059], [7.849, 2.363, 8.497], [8.901, 9.658, 17.029], [9.134, 9.117, 5.986], [8.029, 3.872, 12.502], [1.551, 3.405, 7.809], [7.041, 4.344, 10.093], [1.189, 8.236, 9.211], [1.846, 8.278, 12.227], [0.462, 7.438, 11.921], [3.261, 10.104, 13.395], [7.139, 3.821, 8.577], [0.904, 5.88, 12.167], [9.204, 5.132, 5.615], [2.162, 5.176, 11.413], [6.347, 9.361, 5.953], [3.873, 10.435, 6.355], [2.179, 5.188, 9.771], [3.169, 8.534, 13.168], [7.524, 7.031, 5.872], [5.487, 3.246, 12.038], [10.273, 1.369, 9.294], [2.306, 0.413, 6.497], [1.909, 1.653, 10.508], [7.704, 5.474, 6.21], [7.001, 9.549, 9.053], [0.225, 5.644, 6.003], [2.143, 3.384, 6.267], [7.676, 8.526, 6.433], [5.615, 3.677, 8.048], [6.231, 4.824, 5.803], [2.024, 1.841, 5.764], [4.849, 6.736, 9.948], [8.56, 8.078, 17.324], [0.423, 7.21, 5.547], [0.58, 5.734, 7.596], [1.295, 9.807, 5.831], [1.266, 4.502, 5.438], [0.193, 8.676, 6.271], [4.846, 6.585, 11.555], [6.671, 4.245, 11.667], [8.661, 1.435, 9.56], [6.197, 5.841, 12.065], [2.828, 6.609, 15.752], [3.561, 5.69, 11.99], [8.799, 2.327, 12.621], [9.203, 6.916, 22.727], [7.426, 5.61, 20.828], [7.453, 9.668, 24.501], [5.706, 8.38, 24.121], [5.981, 7.851, 15.609], [2.208, 4.396, 22.538], [2.214, 4.2, 18.906], [3.957, 1.986, 24.56], [7.521, 0.626, 20.926], [5.952, 7.057, 18.81], [5.484, 1.868, 18.143], [9.21, 3.137, 24.125], [0.455, 0.552, 23.027], [5.711, 4.388, 22.541], [0.459, 1.986, 24.554], [3.224, 8.661, 19.832], [4.118, 0.518, 21.03], [0.42, 0.082, 20.884], [9.204, 8.38, 24.12], [9.053, 9.733, 20.392], [3.951, 9.67, 24.495], [7.455, 7.228, 24.548], [4.471, 3.035, 20.373], [9.058, 10.416, 18.491], [9.206, 5.315, 18.792], [7.411, 8.404, 20.443], [7.455, 5.797, 23.021], [5.822, 1.346, 20.082], [4.171, 6.014, 20.894], [9.133, 2.725, 14.296], [6.877, 3.454, 17.48], [6.178, 2.907, 15.695], [2.382, 10.309, 20.422], [3.952, 7.23, 24.547], [3.955, 4.425, 24.493], [1.663, 3.521, 20.618], [7.554, 1.532, 15.074], [0.451, 9.671, 24.492], [3.954, 5.799, 23.021], [5.452, 6.451, 16.784], [5.932, 0.666, 14.212], [7.459, 1.984, 24.562], [3.956, 0.552, 23.033], [0.457, 4.427, 24.489], [3.653, 2.887, 18.214], [5.709, 9.638, 22.543], [2.206, 6.918, 22.723], [5.71, 3.134, 24.128], [2.208, 1.666, 22.739], [7.206, 3.231, 19.693], [5.705, 6.912, 22.731], [8.507, 2.584, 16.88], [2.203, 9.642, 22.537], [9.208, 4.391, 22.538], [2.208, 3.138, 24.123], [5.708, 1.663, 22.746], [5.353, 8.392, 20.221], [9.819, 7.977, 19.772], [9.206, 1.667, 22.741], [7.457, 0.549, 23.034], [0.481, 5.176, 20.91], [1.368, 6.002, 15.994], [2.384, 1.541, 19.328], [2.204, 8.382, 24.117], [10.414, 2.755, 20.151], [5.523, 4.759, 20.258], [0.454, 5.801, 23.016], [7.46, 4.424, 24.496], [9.199, 9.642, 22.541], [9.022, 4.192, 20.385], [8.179, 7.054, 19.018], [0.456, 7.231, 24.543], [1.52, 6.729, 18.862], [5.03, 4.533, 18.228], [0.312, 1.788, 17.563], [3.483, 7.351, 17.078], [7.211, 8.756, 13.347], [5.596, 9.992, 19.198], [4.859, 10.071, 16.363], [2.947, 2.273, 16.536], [7.187, 5.355, 16.83], [9.436, 5.153, 15.263], [4.06, 3.232, 14.292], [2.862, 7.738, 14.542], [4.062, 5.53, 15.484], [0.45, 10.355, 13.753], [5.162, 0.728, 11.656], [7.661, 10.334, 16.184]]}, "structure_after_r2SCAN": {"cell_angstrom": [10.5, 10.5, 30.0], "elements": "O O Si O Si O O O O O Si Si O O O O O O O Si O O Si O O O O O Si O O O O Si O Si O Si O O Si O O O Si O O O Si O Si Si Si Si Si O O O O O O O O O Si Si Si Si O Si O Si O O O Hf O O O O O O O Hf Hf O O O O O Hf Hf O O O O O O Hf Hf O O Hf O Hf O O Hf Hf O Hf Hf O O Hf O Hf O O Hf O O O O O O Hf O Hf O O Hf O O O Hf O Hf Hf O O Hf Hf O Ba O Ba O Ba O Ba O O Ba Ba O O Ba Ba O", "tags": "1110110010000111110001001100101010111010100110110100000000110000011111112122121211122221112122111121111112211221122212222121222211221112112221121111111111111111", "positions_angstrom": [[2.081, 3.622, 11.881], [0.183, 3.847, 9.926], [1.196, 0.664, 9.401], [2.556, 7.418, 8.908], [0.935, 2.838, 11.022], [10.299, 9.857, 15.844], [2.048, 0.667, 8.081], [3.734, 3.728, 6.147], [1.314, 9.673, 9.98], [0.396, 8.59, 7.863], [4.088, 7.032, 8.557], [5.14, 9.681, 7.028], [4.251, 5.845, 7.47], [8.3, 0.814, 13.068], [4.575, 7.972, 12.309], [10.444, 2.233, 12.11], [0.241, 7.382, 10.213], [9.813, 7.899, 12.776], [7.866, 5.01, 7.758], [4.957, 4.532, 6.832], [5.914, 10.472, 8.23], [8.329, 10.429, 9.27], [1.022, 4.642, 8.721], [4.654, 8.32, 7.767], [8.287, 1.999, 10.967], [6.43, 9.186, 10.494], [7.579, 8.41, 8.059], [7.849, 2.363, 8.497], [8.926, 9.484, 16.626], [9.134, 9.117, 5.986], [8.05, 3.901, 12.499], [1.551, 3.405, 7.809], [7.124, 4.41, 10.064], [1.189, 8.236, 9.211], [1.873, 8.208, 12.037], [0.473, 7.363, 11.841], [3.225, 10.065, 13.261], [7.139, 3.821, 8.577], [0.928, 5.821, 12.123], [9.204, 5.132, 5.615], [2.21, 5.149, 11.381], [6.347, 9.361, 5.953], [3.873, 10.435, 6.355], [2.207, 5.169, 9.742], [3.156, 8.497, 13.018], [7.524, 7.031, 5.872], [5.531, 3.223, 11.869], [10.274, 1.366, 9.208], [2.306, 0.413, 6.497], [1.906, 1.639, 10.479], [7.704, 5.474, 6.21], [7.001, 9.549, 9.053], [0.225, 5.644, 6.003], [2.143, 3.384, 6.267], [7.676, 8.526, 6.433], [5.615, 3.677, 8.048], [6.231, 4.824, 5.803], [2.024, 1.841, 5.764], [4.882, 6.706, 9.914], [8.601, 7.892, 16.852], [0.423, 7.21, 5.547], [0.58, 5.734, 7.596], [1.295, 9.807, 5.831], [1.266, 4.502, 5.438], [0.193, 8.676, 6.271], [4.88, 6.565, 11.52], [6.714, 4.252, 11.619], [8.68, 1.448, 9.536], [6.231, 5.834, 12.041], [2.764, 6.515, 15.51], [3.603, 5.662, 11.952], [8.826, 2.357, 12.577], [9.206, 6.749, 22.298], [7.435, 5.48, 20.38], [7.456, 9.502, 24.072], [5.709, 8.213, 23.692], [5.916, 7.697, 15.314], [2.21, 4.229, 22.108], [2.196, 4.071, 18.49], [3.96, 1.819, 24.131], [7.509, 0.455, 20.51], [5.83, 6.988, 18.491], [5.487, 1.812, 17.698], [9.212, 2.97, 23.696], [0.458, 0.385, 22.598], [5.714, 4.221, 22.112], [0.462, 1.819, 24.125], [3.228, 8.576, 19.376], [4.175, 0.317, 20.591], [0.421, -0.102, 20.447], [9.207, 8.214, 23.691], [9.052, 9.518, 19.959], [3.953, 9.503, 24.066], [7.457, 7.062, 24.119], [4.444, 2.895, 19.957], [9.052, 10.227, 18.088], [9.269, 5.126, 18.375], [7.392, 8.265, 19.98], [7.458, 5.63, 22.592], [5.864, 1.27, 19.651], [4.048, 5.762, 20.514], [9.192, 2.678, 14.234], [6.874, 3.438, 17.201], [6.316, 3.162, 15.329], [2.383, 10.185, 20.007], [3.955, 7.064, 24.118], [3.958, 4.259, 24.064], [1.694, 3.363, 20.201], [7.521, 1.508, 14.906], [0.453, 9.504, 24.063], [3.956, 5.632, 22.592], [5.356, 6.337, 16.522], [5.802, 0.76, 14.106], [7.462, 1.817, 24.133], [3.958, 0.385, 22.604], [0.46, 4.26, 24.06], [3.635, 2.767, 17.825], [5.712, 9.472, 22.114], [2.208, 6.752, 22.294], [5.712, 2.967, 23.699], [2.211, 1.499, 22.31], [7.162, 3.096, 19.377], [5.708, 6.746, 22.302], [8.355, 2.282, 16.735], [2.205, 9.475, 22.108], [9.21, 4.224, 22.109], [2.211, 2.971, 23.694], [5.711, 1.496, 22.317], [5.373, 8.451, 19.836], [9.749, 7.761, 19.317], [9.208, 1.5, 22.312], [7.459, 0.382, 22.605], [0.479, 5.015, 20.511], [1.292, 5.956, 15.765], [2.387, 1.44, 18.954], [2.207, 8.216, 23.688], [10.43, 2.604, 19.744], [5.499, 4.65, 19.893], [0.457, 5.634, 22.586], [7.462, 4.258, 24.067], [9.202, 9.475, 22.112], [9.068, 4.055, 19.982], [8.092, 6.829, 18.528], [0.458, 7.064, 24.114], [1.497, 6.616, 18.582], [4.995, 4.434, 17.854], [0.273, 1.679, 17.192], [3.446, 7.247, 16.821], [7.251, 8.702, 13.282], [5.656, 9.948, 18.692], [4.722, 9.945, 16.076], [2.919, 2.066, 16.183], [7.239, 5.444, 16.838], [9.401, 5.293, 15.024], [4.084, 3.111, 14.059], [2.8, 7.687, 14.356], [3.958, 5.415, 15.222], [0.459, 10.329, 13.499], [5.139, 0.69, 11.564], [7.692, 10.141, 15.759]]}, "run_times": ["melt and quench of 2 cells with the learned potential PET-MAD, 64 runs (160 atoms): 2,282 to 7,462 s each on 4 vCPUs (AMD EPYC, Intel Xeon).", "r²SCAN relaxation, 126 runs (160 atoms): 100 to 864 s each on 16 vCPUs (AMD EPYC, Intel Xeon).", "HSE06 single point, 4 runs (160 atoms): 441 to 710 s each on 16 vCPUs (AMD EPYC, Intel Xeon)."]}